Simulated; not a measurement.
{"formula": "BiZr2Se6", "space_group": "C2/m", "property": "relaxed structure and formation energy", "method": {"name": "r²SCAN+rVV10", "program": "dft", "known_error": "On layered crystals in our tests, it missed measured formation enthalpies by 0.08 eV per atom and volumes by 1.9% on average. Its competing phases and elements may have used any of our builds. Put on one zero, their energies agreed within 0.13 meV per atom in nine of ten, but about one magnetic run in fifty ended in another state."}, "notes": ["The values with spin–orbit coupling rest on a further run, with no atom moved. All the others leave it out. In our tests on four compounds of Pb, formation energies lay 0.12 eV per atom below measured enthalpies on average without the coupling, and 0.03 below with it.", "The hull is built from a list of measured and predicted phases of these elements, in the same method. Most of those were relaxed by a learned potential and then loosely by DFT, which in a few left the potential's cell as it was.", "In our tests the cohesive energies of 22 transition metals missed by 0.4 eV per atom on average, and a compound carries its elements' errors in proportion.", "Without spin–orbit coupling, which lowers free atoms of Tl, Pb, Bi and Po, the cohesive energy is too high.", "The states at the Fermi level are averaged over about 0.1 eV.", "A label such as Se1 counts that element's sites, in the structure's order.", "Our list of phases has no other structure of this formula, so none was compared."], "structure": {"cell": {"a": 17.435, "b": 3.827, "c": 7.381, "beta": 100.72}, "sites": [["Zr", "4i", 0.3307, 0, 0.6613], ["Bi", "2a", 0, 0, 0], ["Se", "4i", 0.1691, 0, 0.0853], ["Se", "4i", 0.173, 0, 0.599], ["Se", "4i", 0.4892, 0, 0.7056]], "relaxed_in": "r²SCAN+rVV10", "before_relaxation": {"source": "a guess, made by putting other elements into a known structure and scaling its cell", "space_group": "C2/m", "cell": {"a": 18.356, "b": 3.724, "c": 8.253, "beta": 109.37}, "sites": [["Zr", "4i", 0.3284, 0, 0.6512], ["Bi", "2a", 0, 0, 0], ["Se", "4i", 0.1653, 0, 0.1136], ["Se", "4i", 0.1772, 0, 0.5839], ["Se", "4i", 0.4809, 0, 0.7281]]}}, "values": {"formation_energy_eV_per_atom": -1.083, "energy_above_hull_meV_per_atom": 100, "cohesive_energy_eV_per_atom": 4.5, "band_gap_eV": 0.0, "states_at_fermi_level_per_eV_per_atom": 0.29, "unenhanced_sommerfeld_coefficient_mJ_per_K2_per_mol_of_atoms": 0.69, "density_g_per_cm3": 5.94, "volume_Å3_per_atom": 26.88, "magnetic_order": "none", "formation_energy_with_spin_orbit_eV_per_atom": -1.054, "band_gap_with_spin_orbit_eV": 0.0, "states_at_fermi_level_with_spin_orbit_per_eV_per_atom": 0.28, "dimensions_of_bonding": 2, "is_polar": false, "nearest_neighbours_Å": {"Zr–Se": 2.68, "Bi–Se": 2.88}, "neighbours": {"Zr": "6 Se (2 at 2.68, 3 at 2.70 and 1 at 2.72 Å) [ZrSe₆ octahedron]", "Bi": "6 Se (4 at 2.88 and 2 at 2.90 Å) [BiSe₆ octahedron, angles 83 to 97°]", "Se1": "2 Zr at 2.68 Å and 1 Bi at 2.90 Å", "Se2": "3 Zr at 2.70 Å", "Se3": "1 Zr at 2.72 Å, 2 Bi at 2.88 Å and 1 Se at 3.13 Å"}, "shortest_distances_of_other_pairs_Å": {"Zr–Zr": 3.83, "Bi–Bi": 3.83, "Zr–Bi": 3.99}, "lowest_mixture_of_other_formulas": [{"formula": "ZrSe2", "space_group": "P-3m1", "share_of_atoms": 0.5, "formation_energy_eV_per_atom": -1.57, "structure_is_from": "the Materials Project"}, {"formula": "Bi2Se3", "space_group": "R-3m", "share_of_atoms": 0.278, "formation_energy_eV_per_atom": -0.439, "structure_is_from": "the Materials Project"}, {"formula": "ZrSe3", "space_group": "P2_1/m", "share_of_atoms": 0.222, "formation_energy_eV_per_atom": -1.243, "structure_is_from": "the Materials Project"}], "energy_above_that_mixture_meV_per_atom": 100}, "notes_on_the_results": {"notes": ["DFT reaches this structure both by itself and after a learned potential has taken the relaxation's first steps. No distortion of lower symmetry was looked for, except any that an order of spins or orbitals brings, so the crystal may be unstable against one.", "Through its 6 Se, Zr shares edges with 4 Zr and 2 Bi. Through its 6 Se, Bi shares edges with 4 Zr and 2 Bi.", "The strongest bonds, judged by their lengths, form layers, and the shortest contact between those is Se–Se at 3.13 Å.", "The formation energy is relative to rhombohedral Bi, ω-Zr (lower in r²SCAN+rVV10 than its usual form) and trigonal Se.", "No lower state came from starting with parallel or opposed spins."]}, "run_times": {"relaxation_and_ground_state": ["The learned potential PET-MAD, first guess at the structure, which DFT may not use (9 atoms): 10 s on 4 vCPUs (AMD EPYC).", "r²SCAN+rVV10 single point, 4 runs (9 atoms): from 15 s (144 k-points, light settings) to 17 s (160 k-points, light settings) on 4 vCPUs (AMD EPYC), summing to 64 s.", "r²SCAN+rVV10 single point, 8 runs (spin-polarised, light settings): from 7 s (9 atoms, 144 k-points) to 27 s (18 atoms, 80 k-points) on 16 vCPUs (AMD EPYC), summing to 2.2 min.", "r²SCAN+rVV10 relaxation, 4 runs (9 atoms): from 9 s (80 k-points, 6 steps) to 20 s (392 k-points, 4 steps) on 16 vCPUs (AMD EPYC), summing to 60 s.", "r²SCAN+rVV10 single point with band energies (9 atoms, 200 k-points, bands at 282 k-points): 13 s on 16 vCPUs (AMD EPYC).", "r²SCAN+rVV10 single point with density of states (9 atoms, 80 k-points, 640-point k-mesh for the density of states): 9 s on 16 vCPUs (AMD EPYC).", "r²SCAN+rVV10+SOC single point with density of states (9 atoms, 80 k-points, 640-point k-mesh for the density of states): 39 s on 16 vCPUs (AMD EPYC).", "Together these used 72 vCPU-minutes."]}}